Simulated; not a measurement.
{"formula": "BiTaF8", "space_group": "P2_1/m", "property": "infrared spectrum", "method": {"name": "r²SCAN+rVV10, from the harmonic vibrations at Γ and the Born charges, with the response to a field in r²SCAN", "program": "dft", "known_error": "In our tests of r²SCAN on 200 measured infrared and Raman lines of 41 crystals, half of the frequencies were within 1.6% and nine in ten within 7%, soft ones worst, but no intensity was compared with a measurement."}, "notes": ["By symmetry, the optical modes are 18Ag + 12Bg, seen in Raman spectra alone; and 11Au + 16Bu, seen in infrared spectra alone.", "Only a few kinds of bond are examined in naming a mode's motion, so it may also stretch others.", "The lines are at their harmonic, transverse frequencies. Stability away from Γ wasn't calculated. Intensities are areas, averaged over directions and for a mole of the formula as it's written. A relative one has the largest as 100, and is null where symmetry forbids the line. Brackets give the direction of the field that is absorbed. Only the main shares of the kinetic energy are given.", "The values leave out spin–orbit coupling.", "The remaining notes are on the crystal's structure and ground state.", "Without spin–orbit coupling, the gap in r²SCAN+rVV10 of a compound of Pb, Bi or Po can be far wider than the real one, as it is in PbTe and Bi₂Te₃.", "With spin–orbit coupling a gap in r²SCAN+rVV10 is usually too narrow, so it needn't be nearer the real one than the gap without."], "values": {"infrared_active_lines": 27, "strongest_line_cm-1": 544, "its_intensity_km_per_mol": 708, "total_intensity_km_per_mol": 3551, "highest_polar_longitudinal_frequency_cm-1": 727, "lines": [{"frequency_cm-1": 47, "symmetry": "Ag", "relative_intensity": null, "raman_active": true, "kinetic_energy": "Bi 47%, Ta 36%, F 17%"}, {"frequency_cm-1": 50, "symmetry": "Bg", "relative_intensity": null, "raman_active": true, "kinetic_energy": "F 90%", "motion": "turns TaF₆ groups"}, {"frequency_cm-1": 58, "symmetry": "Bg", "relative_intensity": null, "raman_active": true, "kinetic_energy": "F 62%, Ta 37%", "motion": "shifts TaF₆ groups"}, {"frequency_cm-1": 64, "symmetry": "Au (∥ b)", "relative_intensity": 14, "raman_active": false, "kinetic_energy": "F 79%"}, {"frequency_cm-1": 66, "symmetry": "Au (∥ b)", "relative_intensity": 4, "raman_active": false, "kinetic_energy": "F 42%, Bi 41%, Ta 17%"}, {"frequency_cm-1": 67, "symmetry": "Bu (⊥ b)", "relative_intensity": 3, "raman_active": false, "kinetic_energy": "F 52%, Bi 32%, Ta 16%"}, {"frequency_cm-1": 73, "symmetry": "Ag", "relative_intensity": null, "raman_active": true, "kinetic_energy": "Ta 49%, F 27%, Bi 24%", "motion": "shifts TaF₆ groups"}, {"frequency_cm-1": 81, "symmetry": "Ag", "relative_intensity": null, "raman_active": true, "kinetic_energy": "F 48%, Ta 28%, Bi 24%"}, {"frequency_cm-1": 83, "symmetry": "Bg", "relative_intensity": null, "raman_active": true, "kinetic_energy": "F 80%, Ta 19%", "motion": "turns TaF₆ groups"}, {"frequency_cm-1": 92, "symmetry": "Ag", "relative_intensity": null, "raman_active": true, "kinetic_energy": "F 52%, Bi 44%"}, {"frequency_cm-1": 98, "symmetry": "Bu (⊥ b)", "relative_intensity": 3, "raman_active": false, "kinetic_energy": "Bi 44%, Ta 31%, F 25%"}, {"frequency_cm-1": 108, "symmetry": "Ag", "relative_intensity": null, "raman_active": true, "kinetic_energy": "F 46%, Bi 45%"}, {"frequency_cm-1": 109, "symmetry": "Au (∥ b)", "relative_intensity": 0, "raman_active": false, "kinetic_energy": "F 99%", "motion": "turns TaF₆ groups"}, {"frequency_cm-1": 122, "symmetry": "Au (∥ b)", "relative_intensity": 0, "raman_active": false, "kinetic_energy": "F 97%"}, {"frequency_cm-1": 127, "symmetry": "Bu (⊥ b)", "relative_intensity": 3, "raman_active": false, "kinetic_energy": "F 89%"}, {"frequency_cm-1": 138, "symmetry": "Bg", "relative_intensity": null, "raman_active": true, "kinetic_energy": "Bi 54%, F 45%"}, {"frequency_cm-1": 138, "symmetry": "Ag", "relative_intensity": null, "raman_active": true, "kinetic_energy": "F 91%"}, {"frequency_cm-1": 152, "symmetry": "Bg", "relative_intensity": null, "raman_active": true, "kinetic_energy": "F 70%, Bi 29%"}, {"frequency_cm-1": 154, "symmetry": "Bu (⊥ b)", "relative_intensity": 29, "raman_active": false, "kinetic_energy": "F 78%, Bi 18%"}, {"frequency_cm-1": 176, "symmetry": "Au (∥ b)", "relative_intensity": 80, "raman_active": false, "kinetic_energy": "F 83%", "motion": "stretches Bi–F"}, {"frequency_cm-1": 179, "symmetry": "Bg", "relative_intensity": null, "raman_active": true, "kinetic_energy": "F 96%"}, {"frequency_cm-1": 184, "symmetry": "Ag", "relative_intensity": null, "raman_active": true, "kinetic_energy": "F 96%", "motion": "bends TaF₆ groups"}, {"frequency_cm-1": 185, "symmetry": "Bu (⊥ b)", "relative_intensity": 4, "raman_active": false, "kinetic_energy": "F 99%", "motion": "bends TaF₆ groups"}, {"frequency_cm-1": 187, "symmetry": "Au (∥ b)", "relative_intensity": 2, "raman_active": false, "kinetic_energy": "F 96%"}, {"frequency_cm-1": 189, "symmetry": "Bu (⊥ b)", "relative_intensity": 16, "raman_active": false, "kinetic_energy": "F 77%, Ta 21%", "motion": "bends TaF₆ groups"}, {"frequency_cm-1": 196, "symmetry": "Ag", "relative_intensity": null, "raman_active": true, "kinetic_energy": "F 94%", "motion": "bends TaF₆ groups"}, {"frequency_cm-1": 220, "symmetry": "Au (∥ b)", "relative_intensity": 0, "raman_active": false, "kinetic_energy": "F 94%", "motion": "bends TaF₆ groups"}, {"frequency_cm-1": 228, "symmetry": "Bu (⊥ b)", "relative_intensity": 30, "raman_active": false, "kinetic_energy": "F 82%, Ta 17%", "motion": "bends TaF₆ groups"}, {"frequency_cm-1": 232, "symmetry": "Bg", "relative_intensity": null, "raman_active": true, "kinetic_energy": "F 84%", "motion": "bends TaF₆ groups"}, {"frequency_cm-1": 239, "symmetry": "Ag", "relative_intensity": null, "raman_active": true, "kinetic_energy": "F 80%, Ta 19%", "motion": "bends TaF₆ groups"}, {"frequency_cm-1": 244, "symmetry": "Bu (⊥ b)", "relative_intensity": 3, "raman_active": false, "kinetic_energy": "F 88%", "motion": "bends TaF₆ groups"}, {"frequency_cm-1": 244, "symmetry": "Ag", "relative_intensity": null, "raman_active": true, "kinetic_energy": "F 97%", "motion": "stretches Bi–F"}, {"frequency_cm-1": 249, "symmetry": "Ag", "relative_intensity": null, "raman_active": true, "kinetic_energy": "F 88%", "motion": "bends TaF₆ groups"}, {"frequency_cm-1": 260, "symmetry": "Au (∥ b)", "relative_intensity": 0, "raman_active": false, "kinetic_energy": "F 100%", "motion": "bends TaF₆ groups"}, {"frequency_cm-1": 272, "symmetry": "Bg", "relative_intensity": null, "raman_active": true, "kinetic_energy": "F 100%", "motion": "bends TaF₆ groups"}, {"frequency_cm-1": 281, "symmetry": "Bu (⊥ b)", "relative_intensity": 3, "raman_active": false, "kinetic_energy": "F 97%", "motion": "bends TaF₆ groups"}, {"frequency_cm-1": 294, "symmetry": "Bg", "relative_intensity": null, "raman_active": true, "kinetic_energy": "F 97%", "motion": "stretches Bi–F"}, {"frequency_cm-1": 301, "symmetry": "Ag", "relative_intensity": null, "raman_active": true, "kinetic_energy": "F 99%", "motion": "bends TaF₆ groups"}, {"frequency_cm-1": 310, "symmetry": "Bg", "relative_intensity": null, "raman_active": true, "kinetic_energy": "F 98%", "motion": "bends TaF₆ groups"}, {"frequency_cm-1": 311, "symmetry": "Au (∥ b)", "relative_intensity": 12, "raman_active": false, "kinetic_energy": "F 99%"}, {"frequency_cm-1": 317, "symmetry": "Bu (⊥ b)", "relative_intensity": 12, "raman_active": false, "kinetic_energy": "F 91%", "motion": "stretches Bi–F"}, {"frequency_cm-1": 329, "symmetry": "Au (∥ b)", "relative_intensity": 5, "raman_active": false, "kinetic_energy": "F 99%"}, {"frequency_cm-1": 383, "symmetry": "Ag", "relative_intensity": null, "raman_active": true, "kinetic_energy": "F 98%", "motion": "stretches Bi–F"}, {"frequency_cm-1": 393, "symmetry": "Bg", "relative_intensity": null, "raman_active": true, "kinetic_energy": "F 95%", "motion": "stretches Bi–F"}, {"frequency_cm-1": 417, "symmetry": "Bu (⊥ b)", "relative_intensity": 4, "raman_active": false, "kinetic_energy": "F 95%", "motion": "stretches Bi–F"}, {"frequency_cm-1": 475, "symmetry": "Ag", "relative_intensity": null, "raman_active": true, "kinetic_energy": "F 95%", "motion": "stretches Ta–F antisymmetrically"}, {"frequency_cm-1": 481, "symmetry": "Bu (⊥ b)", "relative_intensity": 68, "raman_active": false, "kinetic_energy": "F 95%", "motion": "stretches Ta–F antisymmetrically"}, {"frequency_cm-1": 541, "symmetry": "Ag", "relative_intensity": null, "raman_active": true, "kinetic_energy": "F 89%", "motion": "stretches Ta–F antisymmetrically"}, {"frequency_cm-1": 544, "symmetry": "Bu (⊥ b)", "relative_intensity": 100, "raman_active": false, "kinetic_energy": "F 86%", "motion": "stretches Ta–F antisymmetrically"}, {"frequency_cm-1": 571, "symmetry": "Au (∥ b)", "relative_intensity": 72, "raman_active": false, "kinetic_energy": "F 84%, Ta 16%", "motion": "stretches Ta–F antisymmetrically"}, {"frequency_cm-1": 576, "symmetry": "Bg", "relative_intensity": null, "raman_active": true, "kinetic_energy": "F 83%, Ta 17%", "motion": "stretches Ta–F antisymmetrically"}, {"frequency_cm-1": 585, "symmetry": "Ag", "relative_intensity": null, "raman_active": true, "kinetic_energy": "F 95%", "motion": "stretches Ta–F antisymmetrically"}, {"frequency_cm-1": 608, "symmetry": "Bu (⊥ b)", "relative_intensity": 1, "raman_active": false, "kinetic_energy": "F 99%", "motion": "stretches Ta–F antisymmetrically"}, {"frequency_cm-1": 650, "symmetry": "Bu (⊥ b)", "relative_intensity": 23, "raman_active": false, "kinetic_energy": "F 94%", "motion": "stretches Ta–F"}, {"frequency_cm-1": 658, "symmetry": "Ag", "relative_intensity": null, "raman_active": true, "kinetic_energy": "F 93%", "motion": "stretches Ta–F antisymmetrically"}, {"frequency_cm-1": 715, "symmetry": "Bu (⊥ b)", "relative_intensity": 8, "raman_active": false, "kinetic_energy": "F 97%", "motion": "stretches Ta–F"}, {"frequency_cm-1": 716, "symmetry": "Ag", "relative_intensity": null, "raman_active": true, "kinetic_energy": "F 98%", "motion": "stretches Ta–F"}]}, "structure": {"cell": {"a": 6.305, "b": 6.737, "c": 7.089, "beta": 104.58}, "sites": [["Bi", "2e", 0.0712, 0.25, 0.4247], ["Ta", "2e", 0.6896, 0.25, 0.8152], ["F", "2e", 0.4525, 0.25, 0.9244], ["F", "2e", 0.5016, 0.25, 0.5605], ["F", "2e", 0.8842, 0.25, 0.0727], ["F", "2e", 0.9575, 0.25, 0.7157], ["F", "4f", 0.196, 0.5338, 0.6097], ["F", "4f", 0.2777, 0.029, 0.2019]], "relaxed_in": "r²SCAN+rVV10", "starting_structure": "a guess, made by putting other elements into another crystal's structure, and relaxing or resizing it with learned potentials"}, "ground_state": {"method": "r²SCAN+rVV10", "program": "dft", "energy_above_hull_meV_per_atom": 10, "magnetic_order": "none"}, "notes_on_the_results": {"notes": ["The Born charges, as means over directions and each element's atoms, are 4.39 for Bi, 5.46 for Ta and −1.23 for F. A line's dipole needn't follow from the mean Born charges, since their principal values run from 3.70 to 5.37 for Bi and from −3.09 to −0.50 for F."]}, "run_times": {"this_property": ["r²SCAN+rVV10 finite-difference Γ-point phonons with their ground state (20 atoms, 36 k-points): 2.0 min on 16 vCPUs (AMD EPYC).", "r²SCAN DFPT permittivity and Born charges with their ground state (20 atoms, 36 k-points, further k-points of its own for the field's response): 15 s on 16 vCPUs (AMD EPYC).", "Together these used 37 vCPU-minutes."]}}